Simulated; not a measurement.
{"formula": "Ag4HfTe4", "space_group": "I-42m", "property": "lattice thermal conductivity", "of": {"temperature_K": 300}, "method": {"name": "the phonons' Boltzmann equation with three-phonon, four-phonon and isotope scattering, and wave-like tunnelling between branches, on forces from r²SCAN+rVV10", "program": "The DFT code, phono3py 4.13 and FourPhonon 1.3, with our own scripts for the force constants", "known_error": "In our test of r²SCAN near 300 K on 7 crystals with such strongly damped phonons, it was typically a factor of 1.4 from the measured value, and mostly too low."}, "notes": ["The crystal is taken as perfectly ordered, and any mixing of its elements on one kind of site, as in a solid solution, would usually lower the conductivity, and greatly if their masses differ widely.", "The conductivity is a mean over directions, for the perfect lattice as it is at 0 K, whether or not that survives to this temperature.", "The force constants were fitted to the forces in 132 randomly displaced supercells, with Born charges found by perturbation theory with r²SCAN.", "The strongest bonds set the cubic forces' share, which says little of a loosely held atom.", "The carriers' medians are weighted by the heat that each mode carries, and that of the free path needn't be the product of the other two. These medians follow whichever modes still carry the heat, so more scattering can raise them.", "Branches are counted from the lowest at each wavevector.", "The phonons' mesh has 1,210 wavevectors, and a listed mode's share of the heat is that of all its equivalent wavevectors together. The modes nearest Γ also stand for the longer waves that the mesh misses, so their shares, and those of the lowest frequencies, depend on the mesh. The four-phonon rates are sampled at random, so the lifetime and share of a mode that is scattered mostly that way can be far off.", "Tunnelling between branches is in the conductivity, and is left out of the shares of the heat and of the medians.", "An element's sites are numbered in the order in which the structure lists them.", "Wavevectors q are in the reciprocal axes of the conventional cell.", "The values leave out spin–orbit coupling.", "The remaining notes are on the crystal's structure and ground state.", "r²SCAN+rVV10 puts Cu's and Ag's filled d levels too high, so such a compound's gap is typically 0.6 to 1.1 eV too narrow, and can close.", "With spin–orbit coupling a gap in r²SCAN+rVV10 is usually too narrow, so it needn't be nearer the real one than the gap without."], "caution": "Some of these results are doubtful; see the notes after them.", "structure": {"cell": {"a": 6.438, "c": 12.875}, "sites": [["Ag", "4c", 0, 0.5, 0], ["Ag", "4e", 0, 0, 0.2443], ["Hf", "2a", 0, 0, 0], ["Te", "8i", 0.2494, 0.2494, 0.1236]], "relaxed_in": "r²SCAN+rVV10", "starting_structure": "a calculated one from the Alexandria database"}, "values": {"conductivity_W_per_m_K": 0.8, "conductivity_by_axis_W_per_m_K": {"a": 0.92, "b": 0.92, "c": 0.55}, "isotopically_pure_conductivity_W_per_m_K": 0.8, "conductivity_in_100_nm_grains_W_per_m_K": 0.5, "conductivity_by_axis_within_one_100_nm_grain_W_per_m_K": {"a": 0.57, "b": 0.57, "c": 0.36}, "frequency_below_which_heat_is_carried_in_100_nm_grains_cm-1": {"50%": 20, "90%": 49}, "percent_of_heat_by_the_lowest_three_branches_in_100_nm_grains": 76, "lattice_thermal_diffusivity_mm2_per_s": 0.58, "isochoric_heat_capacity_MJ_per_m3_K": 1.36, "heat_carriers": {"median_free_path_nm": 52, "median_speed_km_per_s": 1.3, "median_lifetime_ps": 40, "percent_of_heat_capacity_that_carries_half_the_heat": 0.32}, "frequency_below_which_heat_is_carried_cm-1": {"50%": 15, "90%": 39}, "percent_of_heat_by_frequency_cm-1": {"0 to 10": 22, "10 to 20": 40, "20 to 30": 24, "30 to 40": 6, "40 to 50": 4, "50 to 60": 1, "60 to 70": 2, "over 70": 3}, "percent_of_heat_by_branch": {"1": 28, "2": 34, "3": 24, "4": 2, "5": 2, "6": 5, "7 to 27": 6}, "modes_that_carry_the_most_heat": [{"branch": 3, "at": "q = (1/11, 0, 0)", "equivalent_wavevectors": 4, "frequency_cm-1": 14, "speed_km_per_s": 2.9, "lifetime_ps": 81, "percent_of_heat": 8.3}, {"branch": 1, "at": "q = (1/11, 0, 0)", "equivalent_wavevectors": 4, "frequency_cm-1": 6, "speed_km_per_s": 1.3, "lifetime_ps": 240, "percent_of_heat": 5.3}, {"branch": 2, "at": "q = (1/11, 0, 1/5)", "equivalent_wavevectors": 8, "frequency_cm-1": 10, "speed_km_per_s": 1.5, "lifetime_ps": 88, "percent_of_heat": 4.6}, {"branch": 2, "at": "q = (1/11, 0, 0)", "equivalent_wavevectors": 4, "frequency_cm-1": 8, "speed_km_per_s": 1.6, "lifetime_ps": 130, "percent_of_heat": 4.4}, {"branch": 3, "at": "q = (1/11, 1/11, 0)", "equivalent_wavevectors": 4, "frequency_cm-1": 20, "speed_km_per_s": 2.9, "lifetime_ps": 41, "percent_of_heat": 3.7}, {"branch": 1, "at": "q = (1/11, 0, 1/5)", "equivalent_wavevectors": 8, "frequency_cm-1": 9, "speed_km_per_s": 1.2, "lifetime_ps": 96, "percent_of_heat": 3.1}, {"branch": 3, "at": "q = (1/11, 0, 1/5)", "equivalent_wavevectors": 8, "frequency_cm-1": 20, "speed_km_per_s": 2.6, "lifetime_ps": 19, "percent_of_heat": 3.0}, {"branch": 1, "at": "q = (1/11, 1/11, 0)", "equivalent_wavevectors": 4, "frequency_cm-1": 9, "speed_km_per_s": 1.3, "lifetime_ps": 150, "percent_of_heat": 2.8}], "heat_capacity_weighted_anharmonic_linewidth_percent_of_frequency": 5.6, "cubic_forces_at_classical_thermal_displacements_percent_of_harmonic": 23, "four_phonon_percent_of_heat_carrying_phonons_scattering": 29, "tunnelling_percent_of_conductivity": 10}, "ground_state": {"method": "r²SCAN+rVV10", "program": "dft", "energy_above_hull_meV_per_atom": 60, "magnetic_order": "none"}, "notes_on_the_results": {"notes": ["The conductivity would be 41% higher without four-phonon scattering, and unchanged in the relaxation-time approximation.", "Our own correction for the longest sound waves, which phono3py's mesh samples poorly, gives 16% of the conductivity.", "The grains' walls are taken to scatter every phonon. The conductivity in grains includes 0.08 W/(m K) of tunnelling, which was calculated again with the walls' scattering added to the modes' widths. The values by axis within one grain include tunnelling.", "Tunnelling isn't calculated again for the mean values without four-phonon scattering and with one isotope of each element, but is held at 0.08 W/(m K).", "By the fitted force constants, the lowest optical mode at Γ is 30 cm⁻¹, moving the atoms mostly perpendicular to c, with 55% of its kinetic energy on Ag (28% on Ag2 and 27% on Ag1) and 45% on Te; and the lowest mode of the waves that double the cell, at q = (1/2, 1/2, 0), is 17 cm⁻¹, moving the atoms mostly perpendicular to c, with 51% of its kinetic energy on Ag (51% on Ag1) and 49% on Te. Under 40 cm⁻¹ the fit can be off by tens of cm⁻¹, and can hide a weak instability. A mode can be low because its atoms are heavy, so these shares needn't show which atom is held most loosely.", "At 300 K its phonons are strongly damped. Heat then also shifts their frequencies, which is left out, and can change the value by a third or more.", "A separate calculation of its harmonic spectrum, by frozen waves, found no imaginary mode at its own wavevectors."]}, "run_times": {"this_property": ["Drawing of randomly displaced supercells: 1 s on 4 vCPUs (AMD EPYC).", "r²SCAN+rVV10 single point, 106 runs: from 8 s (36 atoms, 2×2×2 k-mesh) to 35 s (45 atoms, 6 k-points) on 16 vCPUs, summing to 28 min.", "r²SCAN+rVV10 single point, 30 runs: from 22 s (27 atoms, 6 k-points) to 35 s (27 atoms, 2×2×2 k-mesh) on 4 vCPUs (AMD EPYC), summing to 14 min.", "r²SCAN DFPT permittivity and Born charges with their ground state (9 atoms, 75 k-points, further k-points of its own for the field's response): 28 s on 16 vCPUs (AMD EPYC).", "phono3py and FourPhonon, phonon Boltzmann transport with three-phonon scattering and randomly sampled four-phonon processes, after a fit of force constants to given forces (9 atoms, 1,210 three-phonon q-points): 4.0 min on 16 vCPUs (AMD EPYC).", "Together these used 9.7 vCPU-hours."]}}